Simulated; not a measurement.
{"formula": "BaP2O6", "space_group": "P2_1/c", "property": "phonon spectrum", "method": {"name": "harmonic phonons by finite displacements in r²SCAN", "program": "The DFT code for the forces and phonopy 4.13 for the interpolation, with our own scripts for the force constants and sums", "known_error": "In our tests of r²SCAN on insulators without moments, the highest optical frequency at Γ, without any longitudinal shift, was typically 1.3% from the measured one (91 crystals) and the entropy at 298 K 1.2% (62), with nine in ten within about 6 and 4%, but one soft polar mode was 30% too low."}, "notes": ["The force constants are from frozen waves at 8 distinct wavevectors, on a superlattice that is at least 13 Å across.", "The LO–TO splitting is from Born charges and ε∞ found by perturbation theory with r²SCAN.", "The optical frequencies at Γ are without the shift of the longitudinal modes.", "The sums over the modes are given whether or not the crystal survives to each temperature, and leave out anharmonicity and thermal expansion.", "An instability between the calculated wavevectors could be missed, as could a weak one to a uniform strain.", "The Debye temperature is that of a Debye spectrum with the same mean frequency, and can lie far from the usual one, which rests on the sound waves.", "The dispersion's lines are in the reciprocal axes of the conventional cell, and run from Γ up to the wave that doubles the primitive cell. A point with * is interpolated, which is least sure for the lowest branches, and can make a real mode imaginary. At ζ = 0 the longitudinal modes have their shift for that direction. Only the lowest and the highest modes are listed, and … stands for the rest.", "Wavevectors q are in the reciprocal axes of the conventional cell.", "The remaining notes are on the crystal's structure and ground state.", "The gap in r²SCAN is typically 20 to 30% too narrow, by our tests."], "structure": {"cell": {"a": 7.539, "b": 6.932, "c": 11.783, "beta": 124.72}, "sites": [["Ba", "4e", 0.1805, 0.0967, 0.3236], ["P", "4e", 0.2069, 0.7045, 0.5781], ["P", "4e", 0.4565, 0.6068, 0.3363], ["O", "4e", 0.0648, 0.6836, 0.6281], ["O", "4e", 0.1134, 0.7255, 0.9357], ["O", "4e", 0.2901, 0.0302, 0.8174], ["O", "4e", 0.3171, 0.0029, 0.1021], ["O", "4e", 0.4069, 0.6591, 0.1849], ["O", "4e", 0.4985, 0.7087, 0.9128]], "relaxed_in": "r²SCAN", "starting_structure": "a measured one from the Crystallography Open Database"}, "values": {"has_imaginary_modes": false, "highest_frequency_cm-1": 1310, "optical_frequencies_at_gamma_cm-1": [45, 52, 54, 64, 68, 74, 90, 95, 98, 102, 105, 107, 109, 116, 117, 119, 120, 129, 129, 138, 142, 150, 158, 159, 163, 168, 169, 181, 183, 189, 198, 202, 204, 219, 238, 249, 259, 265, 280, 295, 307, 319, 326, 330, 337, 342, 344, 348, 361, 374, 376, 415, 417, 426, 440, 450, 452, 462, 464, 477, 477, 481, 482, 497, 515, 516, 541, 550, 553, 556, 568, 583, 592, 683, 684, 698, 706, 745, 758, 766, 776, 836, 837, 906, 943, 1023, 1032, 1040, 1042, 1060, 1062, 1102, 1104, 1109, 1113, 1145, 1151, 1239, 1242, 1246, 1246, 1248, 1256, 1257, 1297], "highest_longitudinal_frequency_at_gamma_cm-1": 1310, "frequencies_at_zone_boundary_cm-1": {"q = (0, 0, 1/2)": [35, 35, 41, 41, 66, 66, 77, 77, 92, 92, 94, 94, 101, 101, 104, 104, 116, 116, 118, 118, 126, 126, 139, 139, 158, 158, 160, 160, 176, 176, 177, 177, 199, 199, 204, 204, 226, 226, 258, 258, 269, 269, 303, 303, 320, 320, 336, 336, 343, 343, 355, 355, 374, 374, 417, 417, 432, 432, 451, 451, 464, 464, 479, 479, 491, 491, 511, 511, 530, 530, 551, 551, 566, 566, 589, 589, 685, 685, 703, 703, 752, 752, 771, 771, 836, 836, 949, 949, 1028, 1028, 1041, 1041, 1062, 1062, 1106, 1106, 1109, 1109, 1149, 1149, 1243, 1243, 1244, 1244, 1255, 1255, 1298, 1298], "q = (1/2, 0, 1/2)": [45, 45, 56, 56, 69, 69, 73, 73, 85, 85, 95, 95, 97, 97, 108, 108, 111, 111, 122, 122, 124, 124, 137, 137, 152, 152, 166, 166, 175, 175, 184, 184, 192, 192, 204, 204, 226, 226, 258, 258, 275, 275, 300, 300, 319, 319, 336, 336, 346, 346, 352, 352, 376, 376, 418, 418, 437, 437, 450, 450, 463, 463, 475, 475, 488, 488, 494, 494, 534, 534, 551, 551, 567, 567, 589, 589, 684, 684, 703, 703, 753, 753, 771, 771, 836, 836, 918, 918, 1042, 1042, 1051, 1051, 1066, 1066, 1104, 1104, 1120, 1120, 1151, 1151, 1239, 1239, 1251, 1251, 1252, 1252, 1292, 1292], "q = (1/2, 1/2, 1/2)": [48, 48, 53, 53, 61, 61, 72, 72, 92, 92, 92, 92, 102, 102, 111, 111, 114, 114, 118, 118, 134, 134, 146, 146, 156, 156, 162, 162, 168, 168, 170, 170, 187, 187, 202, 202, 239, 239, 244, 244, 282, 282, 283, 283, 322, 322, 330, 330, 352, 352, 353, 353, 409, 409, 410, 410, 430, 430, 433, 433, 473, 473, 476, 476, 497, 497, 505, 505, 531, 531, 538, 538, 571, 571, 574, 574, 696, 696, 702, 702, 760, 760, 762, 762, 879, 879, 882, 882, 1046, 1046, 1046, 1046, 1076, 1076, 1076, 1076, 1137, 1137, 1137, 1137, 1242, 1242, 1246, 1246, 1263, 1263, 1287, 1287], "q = (1/2, 1/2, 0)": [49, 49, 56, 56, 73, 73, 75, 75, 87, 87, 91, 91, 101, 101, 108, 108, 118, 118, 125, 125, 129, 129, 144, 144, 152, 152, 157, 157, 166, 166, 176, 176, 191, 191, 200, 200, 239, 239, 248, 248, 280, 280, 285, 285, 323, 323, 328, 328, 349, 349, 352, 352, 406, 406, 414, 414, 426, 426, 439, 439, 472, 472, 477, 477, 485, 485, 512, 512, 532, 532, 540, 540, 569, 569, 576, 576, 695, 695, 703, 703, 756, 756, 766, 766, 879, 879, 882, 882, 1036, 1036, 1055, 1055, 1075, 1075, 1080, 1080, 1136, 1136, 1139, 1139, 1243, 1243, 1247, 1247, 1251, 1251, 1294, 1294], "q = (0, 1/2, 0)": [52, 52, 60, 60, 64, 64, 70, 70, 91, 91, 99, 99, 102, 102, 107, 107, 111, 111, 113, 113, 127, 127, 150, 150, 154, 154, 160, 160, 170, 170, 176, 176, 192, 192, 203, 203, 239, 239, 246, 246, 277, 277, 290, 290, 322, 322, 331, 331, 342, 342, 352, 352, 408, 408, 410, 410, 427, 427, 437, 437, 471, 471, 481, 481, 492, 492, 521, 521, 532, 532, 538, 538, 568, 568, 580, 580, 692, 692, 703, 703, 760, 760, 762, 762, 872, 872, 904, 904, 1037, 1037, 1048, 1048, 1072, 1072, 1077, 1077, 1132, 1132, 1139, 1139, 1241, 1241, 1246, 1246, 1271, 1271, 1283, 1283], "q = (1/2, 0, 0)": [56, 61, 63, 63, 70, 73, 79, 80, 83, 85, 90, 92, 97, 99, 103, 111, 112, 114, 117, 121, 124, 131, 133, 136, 155, 158, 159, 159, 164, 174, 186, 189, 194, 200, 204, 204, 225, 226, 254, 262, 268, 285, 295, 305, 312, 323, 331, 338, 345, 346, 347, 356, 371, 377, 416, 422, 426, 437, 446, 454, 466, 468, 480, 482, 483, 486, 494, 506, 530, 537, 548, 555, 556, 575, 586, 592, 681, 686, 702, 703, 750, 755, 768, 772, 836, 836, 918, 924, 1035, 1044, 1044, 1062, 1064, 1072, 1102, 1106, 1116, 1120, 1147, 1154, 1241, 1244, 1244, 1246, 1250, 1257, 1274, 1309], "q = (0, 1/2, 1/2)": [58, 58, 60, 60, 67, 67, 77, 77, 85, 85, 92, 92, 98, 98, 111, 111, 116, 116, 123, 123, 127, 127, 142, 142, 155, 155, 157, 157, 169, 169, 175, 175, 198, 198, 200, 200, 242, 242, 248, 248, 280, 280, 288, 288, 323, 323, 327, 327, 341, 341, 352, 352, 406, 406, 411, 411, 429, 429, 436, 436, 474, 474, 474, 474, 492, 492, 516, 516, 534, 534, 538, 538, 572, 572, 577, 577, 695, 695, 701, 701, 759, 759, 765, 765, 872, 872, 901, 901, 1038, 1038, 1047, 1047, 1075, 1075, 1076, 1076, 1132, 1132, 1139, 1139, 1242, 1242, 1247, 1247, 1261, 1261, 1291, 1291]}, "dispersion_cm-1": {"(ζ, 0, 0)": {"ζ = 0": [0, 0, 0, 45, 52, 55, 64, 68, 74, 90, 96, 102, 105, 107, 109, 110, 116, "…", 1247, 1248, 1257, 1276, 1297], "ζ = 1/4*": [36, 38, 53, 56, 62, 62, 69, 77, 89, 90, 93, 97, 97, 103, 106, 108, "…", 1248, 1249, 1256, 1275, 1303], "ζ = 1/2": [56, 61, 63, 63, 70, 73, 79, 80, 83, 85, 90, 92, 97, 99, 103, "…", 1247, 1250, 1257, 1274, 1309]}, "(0, ζ, 0)": {"ζ = 0": [0, 0, 0, 45, 52, 55, 64, 68, 74, 90, 95, 98, 102, 105, 107, 111, 116, "…", 1248, 1256, 1257, 1292, 1300], "ζ = 1/4*": [32, 36, 47, 56, 59, 61, 66, 73, 79, 88, 95, 97, 105, 105, 107, "…", 1247, 1257, 1269, 1287, 1294], "ζ = 1/2": [52, 52, 60, 60, 64, 64, 70, 70, 91, 91, 99, 99, 102, 102, 107, 107, 111, 111, 113, 113, 127, 127, 150, 150, 154, 154, 159, 159, 170, 170, "…", 1139, 1139, 1241, 1241, 1246, 1246, 1271, 1271, 1283, 1283]}, "(0, 0, ζ)": {"ζ = 0": [0, 0, 0, 45, 52, 55, 64, 68, 74, 90, 98, 102, 105, 107, 109, 109, 116, "…", 1247, 1255, 1257, 1297, 1299], "ζ = 1/4*": [19, 25, 41, 46, 49, 58, 70, 74, 82, 87, 100, 101, 102, 104, 105, "…", 1246, 1255, 1256, 1298, 1299], "ζ = 1/2": [35, 35, 41, 41, 66, 66, 77, 77, 92, 92, 94, 94, 101, 101, 104, 104, 116, 116, 118, 118, 126, 126, 139, 139, 158, 158, 160, 160, 176, 176, "…", 1149, 1149, 1243, 1243, 1244, 1244, 1255, 1255, 1298, 1298]}}, "density_of_states": {"bin_width_cm-1": 100, "percent_of_modes": [12, 20, 9, 9, 12, 9, 2, 5, 2, 1, 7, 4, 7, 0]}, "mean_frequency_cm-1": 494, "mean_frequency_by_element_cm-1": {"Ba": 97, "P": 631, "O": 515}, "debye_temperature_of_the_mean_frequency_K": 948, "widest_gap_cm-1": 89, "branch_groups": [{"branches": 36, "range_cm-1": [0, 208], "kinetic_energy_percent": {"O": 53, "Ba": 33, "P": 14}}, {"branches": 16, "range_cm-1": [219, 361], "kinetic_energy_percent": {"O": 87, "P": 13}}, {"branches": 24, "range_cm-1": [371, 592], "kinetic_energy_percent": {"O": 76, "P": 24}}, {"branches": 4, "range_cm-1": [681, 706], "kinetic_energy_percent": {"O": 53, "P": 47}}, {"branches": 4, "range_cm-1": [745, 776], "kinetic_energy_percent": {"P": 51, "O": 48}}, {"branches": 4, "range_cm-1": [836, 954], "kinetic_energy_percent": {"O": 82, "P": 18}}, {"branches": 12, "range_cm-1": [1023, 1154], "kinetic_energy_percent": {"O": 78, "P": 22}}, {"branches": 8, "range_cm-1": [1239, 1310], "kinetic_energy_percent": {"O": 54, "P": 46}}], "zero_point_energy_meV_per_atom": 91.9, "vibrational_free_energy_meV_per_atom": {"50 K": 92, "100 K": 90, "200 K": 80, "298 K": 64, "600 K": -17, "1000 K": -175}, "vibrational_entropy_J_per_K_mol_atoms": {"50 K": 1.9, "100 K": 5.8, "200 K": 12.9, "298 K": 18.7, "600 K": 31.9, "1000 K": 43.4}, "isochoric_heat_capacity_J_per_K_mol_atoms": {"50 K": 3.7, "100 K": 7.7, "200 K": 12.9, "298 K": 16.2, "600 K": 21.3, "1000 K": 23.4}, "isochoric_specific_heat_at_298_K_J_per_g_K": 0.495, "mean_on_site_force_constant_N_per_m": {"Ba": 94, "P": 1017, "O": 375}, "rms_displacement_along_one_axis_at_298_K_Å": {"Ba": 0.099, "P": 0.087, "O": 0.115}, "rms_displacement_along_one_axis_at_0_K_Å": {"Ba": 0.039, "P": 0.043, "O": 0.062}, "rms_displacement_by_axis_at_298_K_Å": {"Ba": {"a": 0.11, "b": 0.086, "c": 0.105}, "P": {"a": 0.095, "b": 0.081, "c": 0.091}, "O": {"a": 0.122, "b": 0.108, "c": 0.123}}}, "ground_state": {"method": "r²SCAN", "program": "dft", "energy_above_hull_meV_per_atom": 0, "magnetic_order": "none"}, "notes_on_the_results": {"notes": ["The zone's boundary is listed only where a wave doubles the cell. The softest mode there has 51% of its kinetic energy on Ba, 32% on O and 18% on P, and moves the atoms mostly along a. O moves furthest."]}, "run_times": {"this_property": ["r²SCAN single point, 247 runs: from 9 s (36 atoms, 32 k-points) to 40 s (72 atoms, 16 k-points) on 16 vCPUs, summing to 1.8 h.", "r²SCAN DFPT permittivity and Born charges with their ground state (36 atoms, 24 k-points, further k-points of its own for the field's response): 31 s on 16 vCPUs (AMD EPYC).", "phonopy, phonon spectrum and thermal properties from given force constants (36 atoms): 24 s on 4 vCPUs (Intel Xeon).", "phonopy, phonon density of states from given force constants (36 atoms): 3 s on 4 vCPUs (Intel Xeon).", "phonopy, phonon dispersion from given force constants (36 atoms): 2 s on 4 vCPUs (Intel Xeon).", "Together these used 29 vCPU-hours."]}}